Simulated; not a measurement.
{"property": "formation energy and charge levels of a defect in a 2D semiconductor or insulator", "host": "monolayer WSe₂ (2H) under 2% biaxial tension", "formula": "WSe2", "defect": "an adatom of C", "symbol": "C_ad", "series": ["Adatoms on monolayer WSe₂ under 2% biaxial tension, with what is put in changing", "C_ad in monolayer WSe₂, with the biaxial strain changing"], "method": "Plane-wave PAW DFT in our DFT code, on a free-standing monolayer that repeats only in its plane, with no symmetry and no vibrations. r²SCAN+rVV10 made 128 rough relaxations in a cell of 48 sites at one k-point, from different sites, remade bonds, random moves and net spins, and from the lowest neutral shapes among 120 relaxations in a learned potential. The search had no starts from the learned potential PET-MAD. In 3,051 other cases its starts gave a neutral form over 0.1 eV (4% of a typical gap) below the other first starts' in 1.0%, and such a form of another defect in 2.4%. That test covered only neutral states. r²SCAN+rVV10 relaxed the lowest few at each charge in the main cell of 108 sites at Γ, and HSE06, which has no dispersion here, relaxed the lowest few of those, and each charge's shape at the next. r²SCAN+rVV10 also tried HSE06's lowest. rev-vdW-DF2 relaxed only r²SCAN+rVV10's lowest, or failing that HSE06's. Each of these three functionals has its own lattice, which is strained and held. Forces were brought under 0.025 eV/Å. The charges from −2 to +2 were tried. The screened hybrid is a single point on HSE06's structure. It is r²SCAN with a share of exact exchange that follows the sheet's calculated screening, from 6% at short range to 100% at long range. Spin–orbit coupling is only in the values that name it, which are single points with any moment along the normal. Each listed charge's lowest state in the main cell was tested by our DFT code's search for lower electronic states. A charged cell is corrected to a lone defect by our own form of the dielectric-slab correction (after Komsa and others, Phys. Rev. X 4, 031044), with r²SCAN+rVV10's static polarisabilities and the far atoms' potentials.", "lab_check_and_known_error": "This kind missed its lab check for levels, sites and ionisation energies, and passed it for the type of doping. The levels were measured by tunnelling in Mo and W dichalcogenides on substrates, while these sheets are free, and are themselves uncertain by 0.1 to 0.35 eV. With spin–orbit shifts added, HSE06's one-electron levels missed 21 measured depths by 0.30 eV on average (14% of the gap, against a mark of 10%), mostly by being shallower, and ordered 87% of clearly different pairs rightly. Its charge transition levels missed 12 by 0.29 eV (15%), the screened hybrid's by 0.27 (14%), and both ordered only 55% rightly. HSE06 had the measured type of doping in 24 of 26 cases, and the site, shape or spin in 10 of 14, some of them measured on thicker crystals, and two hosts' ionisation energies missed by 3% on average. Before doubtful measurements were set aside those were 25 of 29, 10 of 15 and, for three hosts, 6%. No formation energy was checked against a measurement. In r²SCAN+rVV10, and mostly in Mo and W dichalcogenides, a cell about twice as large moved formation energies and levels by 0.02 eV on average (under 1% of the mean energy or gap), though a shallow carrier's can move by 0.2. In that functional VASP repeated 49 formation energies to 0.02 eV on average (0.7% of their mean size), and 99 levels to under 0.01 eV (0.3% of the gap). In 59 cases from across this kind, a search with three times the starts found an HSE06 state that was over 0.1 eV lower (4% of a typical gap) at 10 of 195 charges, by up to 0.85 eV, though at none in a Mo or W dichalcogenide.", "definitions": "A defect counts as named while its guests stay near their sites and no other atom leaves its own by most of a bond. Other defects of the same atoms, such as swaps, weren't searched in full. Charge transition levels are thermodynamic, between the lowest shapes and spins found at each charge, and include the weakly screened energy of charging a sheet in vacuum. Of the band gaps, only the screened hybrid's and G₀W₀'s have that energy too, so a level just beyond another method's edge (a negative depth) can be inside a free sheet's gap. The screened hybrid's depths can be a few tenths of an eV too large, as its gap is mostly wider than G₀W₀'s and lacks spin–orbit coupling. A substrate or a dielectric would narrow the gap, and make donors and acceptors shallower. A carrier spreads over the cell if its mean weight on the outer half of the atoms is over 60% of that on all. A charge that is only such a carrier isn't counted, and a method that doesn't hold a charge has no value for its levels. A defect that is positive at mid-gap acts as a donor, and one that is negative as an acceptor, while a neutral one may still be a deep trap. There two charges are given where a level lies within 0.1 eV, and a neutral defect's spread carrier counts as given up. The screening length is 2π times the in-plane polarisability. One-electron levels are Kohn–Sham eigenvalues above that method's valence band, aligned by the far atoms with no charge correction. They're among the ten bands on either side of the last filled one, less those that spread over the cell. Without spin or spin–orbit coupling each holds two electrons. HSE06's solid reservoirs have r²SCAN+rVV10's cells, which are scaled to its own minimum unless they hold layers, chains or molecules. In a limit that is rich in one of the host's elements, the monolayer sets the other's, and no further compound is considered. A method in which the monolayer is unstable against its elements has no such limits. Heights count from the bent sheet, and nearest atoms are in Å from the defect's middle, with z along the normal. Moments are Hirshfeld's. A small v is a vacancy.", "notes": ["In HSE06 neutral C_ad is metastable, since the same atoms are lower as another defect, which is described at the end. No barrier between them was calculated, and no other neutral value is of that form.", "At the charge 0 the atoms ended as another defect than HSE06's, or didn't settle, in r²SCAN+rVV10, rev-vdW-DF2 and r²SCAN+rVV10 with spin–orbit coupling, so those values are left out.", "At the charge -1, r²SCAN+rVV10 didn't hold a further electron at the defect, though a run held it with the same atoms as another defect.", "At the charge -2, r²SCAN+rVV10 didn't hold a further electron at the defect."], "host_values": {"lattice_constants_Å": {"HSE06": [3.353], "r²SCAN+rVV10": [3.365], "rev-vdW-DF2": [3.37]}, "bonds_in_HSE06_Å": {"W–Se": [2.54]}, "band_gap_eV": {"HSE06": 1.79, "screened hybrid": 2.29, "r²SCAN+rVV10": 1.46, "rev-vdW-DF2": 1.37, "r²SCAN+rVV10 with spin–orbit coupling": 1.17}, "valence_band_from_the_vacuum_eV": {"HSE06": -5.56, "screened hybrid": -5.84, "r²SCAN+rVV10": -5.44, "rev-vdW-DF2": -5.41, "r²SCAN+rVV10 with spin–orbit coupling": -5.17}, "static_screening_length_in_r²SCAN+rVV10_Å": 45.5, "formation_energy_eV_per_formula_unit": {"HSE06": -1.91, "r²SCAN+rVV10": -1.59, "rev-vdW-DF2": -1.45}}, "formation_energy_when_neutral_eV": {"caution": "Some of these results are doubtful; see the notes after them.", "from graphite": {"HSE06": 5.9}, "notes_on_the_results": {"caution": ["At the charge 0 the same atoms were 2.6 eV lower as another defect, in HSE06, which isn't counted."]}}, "energy_released_as_the_free_neutral_atom_joins_the_sheet_eV": {"HSE06": 1.79}, "charge_with_the_Fermi_level_at_mid_gap": {"HSE06": "0", "screened hybrid": "0"}, "charges_stable_within_the_gap": {"HSE06": [1, 0], "screened hybrid": [2, 1, 0]}, "charge_transition_levels": [{"transition": "(+2/+1)", "caution": "Some of these results are doubtful; see the notes after them.", "from_the_vacuum_eV": {"HSE06": -5.66, "screened hybrid": -5.65, "r²SCAN+rVV10": -5.62, "rev-vdW-DF2": -5.6, "r²SCAN+rVV10 with spin–orbit coupling": -5.6}, "above_the_valence_band_eV": {"HSE06": -0.09, "screened hybrid": 0.19, "r²SCAN+rVV10": -0.18, "rev-vdW-DF2": -0.2}, "below_the_conduction_band_eV": {"HSE06": 1.89, "screened hybrid": 2.09, "r²SCAN+rVV10": 1.64, "rev-vdW-DF2": 1.57, "r²SCAN+rVV10 with spin–orbit coupling": 1.6}, "notes_on_the_results": {"caution": ["At the charge +2 the same atoms were 1.5 eV lower as another defect, in r²SCAN+rVV10's rough search, which isn't counted. At the charge +1 the same atoms were 2.1 eV lower as another defect, in HSE06, which isn't counted."]}}, {"transition": "(+1/0)", "caution": "Some of these results are doubtful; see the notes after them.", "from_the_vacuum_eV": {"HSE06": -5.13, "screened hybrid": -5.2}, "below_the_conduction_band_eV": {"HSE06": 1.36, "screened hybrid": 1.64}, "notes_on_the_results": {"caution": ["At the charge +1 the same atoms were 2.1 eV lower as another defect, in HSE06, which isn't counted. At the charge 0 the same atoms were 2.6 eV lower as another defect, in HSE06, which isn't counted."]}}], "agreement_of_the_methods": "HSE06 and screened hybrid agree on its charge at mid-gap. From the vacuum, the 4 functionals' (+2/+1) levels span 0.06 eV, or 3% of HSE06's gap. From the vacuum, the 2 functionals' (+1/0) levels span 0.07 eV, or 4% of HSE06's gap.", "states": [{"charge": 2, "method": "HSE06", "net_spin_μB": 0, "structure": "One C lies 0.26 Å beyond the sheet's outer plane of atoms, in line with a site of W along the normal, with 3 Se at 1.98 Å and 1 W at 2.04 Å.", "Bader_charges_e": ["C -0.82"], "one_electron_levels_in_the_gap_eV": {"HSE06": ["1.36 (×2): empty, 62% on W, 32% on Se, 6% on C"], "r²SCAN+rVV10 with spin–orbit coupling": ["0.74 (×4): empty", "0.99 (×2): empty"]}, "charge_correction_eV": 2.87, "nearest_atoms": ["C 0.00 0.00 1.90", "Se 0.00 1.98 1.75", "Se 1.71 -0.99 1.75", "Se -1.71 -0.99 1.75", "W 0.00 0.00 -0.15", "W 3.33 0.04 0.00", "W 1.69 2.86 0.00", "W 1.63 -2.90 0.00", "W -3.33 0.04 0.00", "W -1.70 2.86 0.00", "W -1.63 -2.90 0.00", "Se 3.38 1.95 1.66", "Se 0.00 -3.90 1.65", "Se -3.38 1.95 1.65"]}, {"charge": 1, "method": "HSE06", "net_spin_μB": 1, "structure": "One C lies 1.63 Å from the sheet's middle plane, in line with a site of W along the normal, with 3 Se at 1.94 (×2) and 2.00 Å and 1 W at 2.03 Å. Of the host's atoms, these have drawn apart: Se–W from 2.54 to 3.00 Å and Se–W from 2.54 to 3.01 Å.", "largest_moments_μB": ["W 0.72", "Se 0.05"], "Bader_charges_e": ["C -0.88"], "one_electron_levels_in_the_gap_eV": {"HSE06": ["0.36: up, filled, 64% on W, 33% on Se", "1.46: up, empty, 62% on W, 32% on Se, 5% on C", "1.63: down, empty, 63% on W, 31% on Se, 5% on C"], "r²SCAN+rVV10 with spin–orbit coupling": ["0.38: filled", "0.86: empty", "1.01: empty", "1.10: empty"]}, "charge_correction_eV": 0.72, "nearest_atoms": ["C 0.00 0.00 1.58", "Se -0.08 1.93 1.81", "Se 1.63 -1.04 1.80", "Se -1.73 -1.00 1.63", "W -0.13 -0.08 -0.44", "W 1.59 2.82 -0.02", "W 3.24 -0.05 -0.02", "W -1.76 2.81 -0.03", "W 1.56 -2.94 -0.03", "Se 3.27 1.88 1.62", "W -3.44 -0.02 -0.06", "W -1.73 -2.98 -0.06", "Se -0.08 1.97 -1.78", "Se 1.68 -1.07 -1.78"]}, {"charge": 0, "method": "HSE06", "net_spin_μB": 0, "structure": "One C lies 1.56 Å from the sheet's middle plane, bridging two atoms, with 1 Se at 1.79 Å and 2 W at 2.02 and 2.50 Å. Of the host's atoms, these have drawn apart: Se–W from 2.54 to 3.33 Å.", "Bader_charges_e": ["C -0.95"], "one_electron_levels_in_the_gap_eV": {"HSE06": ["0.72: filled, 40% on C, 32% on W, 28% on Se"]}, "nearest_atoms": ["C 0.00 0.00 1.65", "Se -0.92 1.47 2.08", "W -0.54 -1.20 0.12", "W 0.99 1.82 0.26", "Se 1.16 -2.26 1.67", "Se 2.74 0.77 1.75", "Se -2.30 -2.09 1.70", "Se -0.71 0.87 -1.35", "W 2.76 -1.17 0.07", "W -2.49 1.95 0.12"], "next_states_found": [{"higher_by_eV": {"HSE06": 0.3}, "net_spin_μB": 2, "structure": "One C lies 1.48 Å from the sheet's middle plane, in line with a site of W along the normal, with 3 Se at 1.96 Å and 1 W at 2.05 Å. Of the host's atoms, these have drawn apart: Se–W from 2.54 to 3.06 Å (×2) and Se–W from 2.54 to 3.07 Å."}, {"higher_by_eV": {"HSE06": 0.32}, "net_spin_μB": 2, "structure": "One C lies 0.05 Å beyond the sheet's outer plane of atoms, bridging two atoms, with 1 Se at 1.79 Å and 1 W at 1.97 Å. Of the host's atoms, these have drawn apart: Se–W from 2.54 to 3.47 Å."}]}], "lowest_neutral_shapes_of_the_search": [{"method": "r²SCAN+rVV10, roughly, in the small cell", "above_the_lowest_eV": 0.0, "net_spin_μB": 0, "structure": "One C lies 1.52 Å from the sheet's middle plane, bridging two atoms, with 1 Se at 1.80 Å and 2 W at 2.03 and 2.46 Å. Of the host's atoms, these have drawn apart: Se–W from 2.54 to 3.34 Å."}, {"method": "r²SCAN+rVV10, roughly, in the small cell", "above_the_lowest_eV": 0.27, "net_spin_μB": 2, "structure": "One C lies 0.04 Å beyond the sheet's outer plane of atoms, bridging two atoms, with 1 Se at 1.79 Å and 1 W at 1.98 Å. Of the host's atoms, these have drawn apart: Se–W from 2.54 to 3.48 Å."}, {"method": "r²SCAN+rVV10, roughly, in the small cell", "above_the_lowest_eV": 0.38, "net_spin_μB": 0, "structure": "One C lies 0.30 Å beyond the sheet's outer plane of atoms, bridging two atoms, with 1 Se at 1.87 Å and 1 W at 2.15 Å. Of the host's atoms, these have drawn apart: Se–W from 2.54 to 3.37 Å."}, {"method": "r²SCAN+rVV10, roughly, in the small cell", "above_the_lowest_eV": 0.45, "net_spin_μB": 2, "structure": "One C lies 1.49 Å from the sheet's middle plane, in line with a site of W along the normal, with 3 Se at 1.98 Å and 1 W at 2.04 Å. Of the host's atoms, these have drawn apart: Se–W from 2.54 to 3.27 Å."}], "the_same_neutral_atoms_as_another_defect": {"lower_by_eV": {"HSE06": 2.63}, "method": "HSE06", "net_spin_μB": 0, "structure": "One Se lies 1.00 Å outwards and 0.66 Å sideways from a site of Se, with 1 C at 1.84 Å and 1 W at 2.74 Å. From it, that site's other neighbours are 2 W at 3.55 Å. One C lies 0.61 Å inwards and 0.22 Å sideways from a site of Se, with 1 Se at 1.84 Å and 3 W at 2.09 (×2) and 2.21 Å."}, "run_times": ["r²SCAN+rVV10 single point in our DFT code (48 atoms): 22 s on 4 vCPUs (AMD EPYC).", "r²SCAN+rVV10 rough relaxations of the search, up to eight in turn, in our DFT code, 19 runs (49 atoms): 280 to 2,271 s each on 4 vCPUs (AMD EPYC 9755).", "relaxations with a learned potential, and not DFT (49 atoms): 3 s on one shared H100.", "r²SCAN+rVV10 single point in our DFT code, 5 runs (108 to 109 atoms): 34 to 199 s each on 16 vCPUs (AMD EPYC, AMD EPYC 9755).", "r²SCAN+rVV10 relaxation in our DFT code, 12 runs (109 atoms): 99 to 492 s each on 16 vCPUs (AMD EPYC 9755, Intel Xeon 6975P-C).", "HSE06 single point in our DFT code (108 atoms): 14 s on one H200.", "HSE06 relaxation in our DFT code, 9 runs (109 atoms): 13 to 38 s each on one H100.", "r²SCAN+rVV10 search for a lower electronic state in our DFT code, 5 runs (109 atoms): 467 to 2,214 s each on 16 vCPUs (AMD EPYC 9755).", "HSE06 search for a lower electronic state in our DFT code, 4 runs (109 atoms): 50 to 60 s each on one H100.", "screened hybrid single point in our DFT code (108 atoms): 32 s on one H200.", "screened hybrid single point with a search for a lower electronic state in our DFT code, 3 runs (109 atoms): 40 to 116 s each on one H100.", "rev-vdW-DF2 single point in our DFT code (108 atoms): 33 s on 16 vCPUs (AMD EPYC).", "rev-vdW-DF2 relaxation with a search for a lower electronic state in our DFT code, 3 runs (109 atoms): 105 to 774 s each on 16 vCPUs (AMD EPYC 9755).", "r²SCAN+rVV10 spin–orbit single point in our DFT code (108 atoms): 16 s on one H200.", "r²SCAN+rVV10 spin–orbit single point with a search for a lower electronic state in our DFT code, 3 runs (109 atoms): 30 to 54 s each on one H100."]}